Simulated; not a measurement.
{"formula": "Ti2Cr4C3As3", "space_group": "C2/c", "property": "plasma frequency and Fermi velocity", "method": {"name": "r²SCAN", "program": "The DFT code and BoltzTraP2 26.3.1", "known_error": "In our tests on 28 metals, its plasma frequencies missed the measured ones by 13% in the median and were mostly too high, most of all in the magnets Fe and FeSn, at 1.7 and 2.6 times the measured."}, "notes": ["BoltzTraP2 interpolated the bands from 1514 irreducible k-points. The sums over the Fermi surface are at 300 K, without spin–orbit coupling. The plasma frequency is Drude's, unscreened. All electrons are taken to have one mean free path λ, which isn't calculated. Correlations that make electrons heavier are left out.", "These are the figures of the magnetic order that is given, and can change much with that order.", "The remaining notes are on the crystal's structure and ground state.", "r²SCAN puts the magnetic metals Cr, Fe and Co too low in energy beside many of their compounds, so one that has been made can seem unstable, most of all where that element is among its competing phases.", "r²SCAN can give a metal moments that are too large, or that the real one lacks, and can choose the wrong order."], "structure": {"cell": {"a": 9.466, "b": 5.454, "c": 11.808, "beta": 105.47}, "sites": [["Ti", "8f", 0.0499, 0.0831, 0.9001], ["Cr", "8f", 0.1132, 0.4164, 0.0899], ["Cr", "8f", 0.2201, 0.417, 0.4103], ["C", "4c", 0.25, 0.25, 0], ["C", "8f", 0.0837, 0.2511, 0.5], ["As", "4e", 0, 0.5647, 0.25], ["As", "8f", 0.1758, 0.0924, 0.25]], "relaxed_in": "r²SCAN", "starting_structure": "a calculated one from the Open Quantum Materials Database"}, "values": {"plasma_frequency_eV": 1.72, "rms_fermi_velocity_1e5_m_per_s": 2.11, "resistivity_times_mean_free_path_1e-16_ohm_m2": 37.5, "lowest_plasma_frequency_eV": 1.29, "highest_plasma_frequency_eV": 2.35, "resistivity_times_mean_free_path_along_best_axis_1e-16_ohm_m2": 21.7, "resistivity_times_mean_free_path_along_worst_axis_1e-16_ohm_m2": 60.0}, "ground_state": {"method": "r²SCAN", "program": "dft", "energy_above_hull_meV_per_atom": 101, "magnetic_order": "antiferromagnetic"}, "notes_on_the_results": {"notes": ["The plasma frequency is 2.35 eV at 2° from the normal to the ab plane, 1.30 along b and 1.29 at 2° from a, with a root mean square of 1.72. On their own k-mesh, these sums have 0.31 states per eV and atom at the Fermi level.", "The resistivity times λ is 21.7 × 10⁻¹⁶ Ω m² normal to the ab plane, 58.1 along b and 60.0 along a, with a harmonic mean of 37.5."]}, "run_times": {"this_property": ["r²SCAN single point with band energies, 11 runs (24 atoms, 288 k-points, spin-polarised): from 2.1 min (bands at 82 k-points) to 8.3 min (bands at 378 k-points) on 16 vCPUs, summing to 47 min.", "BoltzTraP2, band interpolation and Boltzmann transport, 4 runs (24 atoms): from 5 s (14 bands, 82 irreducible k-points) to 12 s (16 bands, 1,514 irreducible k-points) on 4 vCPUs (AMD EPYC), summing to 30 s.", "Together these used 13 vCPU-hours."]}}